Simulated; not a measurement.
{"property": "core-level binding energies and their shifts (XPS)", "surface": "bare RuAl(110)", "species": "SiCl4 (silicon tetrachloride), adsorbed whole. 2 of its Cl are each bonded to 1 Ru of the surface.", "structure_from": "r²SCAN+rVV10 in our DFT code relaxed it, after a search with a learned potential. It's the lowest structure found in which the adsorbate stays whole, but the search also met a lower product of a reaction. In that functional it lies at -0.87 eV from the clean slab and the free adsorbate.", "series": ["Core levels after adsorption of the chlorosilanes on bare RuAl(110), changing the number of Cl", "Core levels after adsorption of the methylchlorosilanes on bare RuAl(110), changing the number of Cl", "Core levels after adsorption of the compounds SiX4 on bare RuAl(110), changing the ligands", "Core levels after adsorption of the compounds MCl4 on bare RuAl(110), changing the central atom M", "Core levels after adsorption of SiCl4 on bare silicides and aluminides, changing the compound"], "slab": "The slab was cut from the bulk crystal, with 4 atomic layers. The lowest 2 are held at the bulk's places. Here its cell has 32 Ru, 32 Al, Si and 4 Cl in all, on 1.00 nm², which makes 1.00 of the added species per nm².", "definition": "A binding energy is the energy that takes one electron out of that atom's core shell, with the other electrons relaxed and the nuclei held, as in the main line of an X-ray photoelectron spectrum (XPS). It counts from the Fermi level. For a shift from a gas, the clean face's work function is added. A shift is this line less the other, so that a positive one is a higher binding energy. Its initial-state part is the change in the depth of the shell's Kohn–Sham level without a hole, and its final-state part is the rest, which is negative where the hole is better screened. Satellites, multiplets and vibrations are left out.", "method": "Plane-wave PAW DFT in VASP 6.6.1, in r²SCAN, RPBE and PBEsol, all on that one structure, with a cutoff of 450 eV, real-space projectors, Gaussian smearing of 0.15 eV, a Γ-centred 3×3 mesh, and the Coulomb kernel cut off across the vacuum. The PAW files are Ru, Al_GW, Si_GW and Cl_GW. Each energy is the difference of two self-consistent total energies, with and without the hole (ΔSCF). The hole is spherical and has no spin, and the rest of the core is frozen. The runs have no spin. The electron goes to the Fermi level. Our own classical correction, for a charge and its mirror image with the calculated dipole, takes out the repulsion of the hole's periodic images. Charges are Bader's, from critic2, and count the hole's own. They're only a rough guide to a shift, since a hole makes its atom's basin swell, and the border between two atoms of one element moves easily. So a species' gain of Bader electrons overstates what the hole draws from the slab, most of all where its atom is bonded to the surface. A bond here is a distance within about 0.4 Å of the sum of two covalent radii.", "scale": "The calculation gives only differences, so each functional is made to match one measured line of each element, which no shift depends on: Si 2p3/2 at 107.1 eV in SiH4 gas (our estimate from the 107.3 eV that Ozaki et al., 2016 give for Si 2p, which we take for the doublet's centre); Cl 2p3/2 at 207.39 eV in HCl gas (as given by Beach, 1985); Ru 3d5/2 at 280 eV from the Fermi level in ruthenium (as given by the X-Ray Data Booklet); Al 2p3/2 at 72.7 eV from the Fermi level in aluminium (as given by Preobrajenski et al., 2021).", "known_errors": "Our lab check was on faces of metals, clean and with atoms or small molecules. r²SCAN missed 19 measured shifts of the substrate's own top atoms by 0.07 eV on average, or 20% of their mean size (RPBE by 0.06 eV and PBEsol by 0.06 eV), and by 0.1 at most, and had the right sign in 15 of the 15 of 0.2 eV or more. It missed 34 binding energies by 0.20 eV on average, or 0.05% (RPBE by 0.26 eV and PBEsol by 0.27 eV), and by 0.7 at most. In a change of those from one species or surface to another it missed by 0.29 eV, or 23% of the changes' mean size. That met our own marks. It had no case like this one, with such a species on this sort of substrate, so these values' errors may be larger. The scale of Ru and Al is set in a metallic crystal, and carries over to other materials less well. On such scales r²SCAN's binding energies of gases were off from measurements by -0.1 to +0.1 eV for Sn, -1.2 to -0.3 eV for Ti, -1.1 to -0.3 eV for Cr, +0.3 to +0.4 eV for Fe and +0.2 to +0.9 eV for Co (at most 0.3%), and no other element was tested. A distance between such a line and another element's has that error too, and shifts between like compounds should be surer. On the molecules by which we chose the PAW files, r²SCAN's shifts differed on average from those of all-electron PySCF, whose whole core relaxes, by 0.18 eV for Si (7%; 6 molecules; 0.11 eV in the final-state part alone), 0.09 eV for Cl (3%; 7 molecules; 0.03 eV in the final-state part alone), 0.34 eV for Ru (5%; 3 molecules; 0.07 eV in the final-state part alone) and 0.15 eV for Al (6%; 6 molecules; 0.09 eV in the final-state part alone). In tests on Al, Cu or Ru, a line moved by 0.02 eV on average and 0.07 at most with the holes twice as far apart, at the same coverage (6 holes, in PBEsol); by 0.01 eV on average and 0.02 at most with a finer k-mesh (6 holes, in PBEsol); by 0.04 eV on average and 0.14 at most with a cutoff of 600 eV and exact projectors (6 holes, in r²SCAN). At the top of a tall species the holes' distance moved one by 0.11 eV. No thicker slab of a metal was tested. No shift of a surface species from a free molecule was checked against measurements, and such a one also has the error of the face's vacuum level. The lines are for this coverage, and include the field of the species in the other cells. In three PBEsol tests outside metals, a quarter of the coverage moved a line by 0.14 to 0.37 eV, or 14 to 27% of the species' change to the vacuum level. A line also depends on its structure: bonds 0.02 Å shorter moved one molecule's Hf 4f by 0.22 eV.", "substrate": {"about": "Its own lines are of a hole in a supercell of 128 atoms of the bulk crystal, at the slab's calculated lattice. The scales' crystals have lattices of their own, so even a pure metal's line can differ a little from the one that sets its scale.", "binding_energy_eV": {"Ru 3d5/2": {"r²SCAN": 278.67, "RPBE": 278.71, "PBEsol": 278.68}, "Al 2p3/2": {"r²SCAN": 71.62, "RPBE": 71.71, "PBEsol": 71.67}}, "clean_face's_work_function_eV": {"r²SCAN": 4.75, "RPBE": 4.58, "PBEsol": 4.8}, "work_function_with_the_species_in_r²SCAN_eV": 4.08}, "lines": [{"line": "Si 2p3/2", "atom": "Si1", "which_is": "Si in SiCl4, bonded to 4 Cl", "atoms_like_it_with_itself": 1, "bond_lengths_ang": {"Cl": [2.01, 2.02, 2.05, 2.05]}, "height_over_the_clean_face's_outermost_heavy_atom_ang": 3.6, "binding_energy_eV": {"r²SCAN": 103.48, "RPBE": 103.17, "PBEsol": 103.15}, "shifts": [{"from": "free SiCl4's Si bonded to 4 Cl", "eV": {"r²SCAN": -1.98, "RPBE": -2.16, "PBEsol": -2.03}, "initial-state_part_in_r²SCAN_eV": 0.83, "final-state_part_in_r²SCAN_eV": -2.81}], "in_r²SCAN": {"bader_charge_without_and_with_the_hole_e": [2.87, 1.92], "species'_gain_of_bader_electrons_with_the_hole": 0.9, "correction_for_the_hole's_images_already_included_eV": 0.0}}, {"line": "Cl 2p3/2", "atom": "Cl2", "which_is": "Cl in SiCl4, bonded to Si, and to Ru of the surface", "atoms_like_it_with_itself": 2, "bond_lengths_ang": {"Si": [2.05], "surface Ru": [2.61]}, "height_over_the_clean_face's_outermost_heavy_atom_ang": 2.7, "binding_energy_eV": {"r²SCAN": 200.73, "RPBE": 200.62, "PBEsol": 200.6}, "shifts": [{"from": "free SiCl4's Cl bonded to Si", "eV": {"r²SCAN": -1.24, "RPBE": -1.41, "PBEsol": -1.3}, "initial-state_part_in_r²SCAN_eV": 1.27, "final-state_part_in_r²SCAN_eV": -2.51}], "in_r²SCAN": {"bader_charge_without_and_with_the_hole_e": [-0.73, -0.16], "species'_gain_of_bader_electrons_with_the_hole": 0.55, "correction_for_the_hole's_images_already_included_eV": -0.02}}, {"line": "Cl 2p3/2", "atom": "Cl3", "which_is": "Cl in SiCl4, bonded to Si", "atoms_like_it_with_itself": 2, "bond_lengths_ang": {"Si": [2.02]}, "height_over_the_clean_face's_outermost_heavy_atom_ang": 5.5, "doubt": "The hole draws much of an electron from the slab, although it lies over 4 Å above the surface. That state may be weak in a spectrum, whose main line would then lie higher.", "binding_energy_eV": {"r²SCAN": 200.88, "RPBE": 200.69, "PBEsol": 200.64}, "shifts": [{"from": "free SiCl4's Cl bonded to Si", "eV": {"r²SCAN": -1.09, "RPBE": -1.34, "PBEsol": -1.26}, "initial-state_part_in_r²SCAN_eV": 0.87, "final-state_part_in_r²SCAN_eV": -1.96}], "in_r²SCAN": {"bader_charge_without_and_with_the_hole_e": [-0.72, -0.12], "species'_gain_of_bader_electrons_with_the_hole": 0.75, "correction_for_the_hole's_images_already_included_eV": -0.13}}, {"line": "Ru 3d5/2", "atom": "Ru4", "which_is": "surface Ru bonded to 6 Al and 4 Ru, and to Cl of the species", "atoms_like_it_with_itself": 2, "bond_lengths_ang": {"Al": [2.57, 2.58, 2.59, 2.59, 2.61, 2.62], "Ru": [2.97, 3.03, 3.03, 3.04], "species Cl": [2.61]}, "height_over_the_clean_face's_outermost_heavy_atom_ang": 0.1, "binding_energy_eV": {"r²SCAN": 278.66, "RPBE": 278.69, "PBEsol": 278.69}, "shifts": [{"from": "the substrate's own line", "eV": {"r²SCAN": -0.01, "RPBE": -0.02, "PBEsol": 0.0}, "initial-state_part_in_r²SCAN_eV": 0.1, "final-state_part_in_r²SCAN_eV": -0.11}], "in_r²SCAN": {"bader_charge_without_and_with_the_hole_e": [-1.66, -1.49], "correction_for_the_hole's_images_already_included_eV": 0.0}}], "agreement_of_the_functionals": {"shifts_whose_sign_they_agree_on": 3, "shifts_whose_sign_they_disagree_on": 0, "other_shifts_within_0.1_eV_of_zero_in_one_or_more": 1, "their_mean_span": "0.16 eV, or 14% of the shifts' mean size"}, "clean_face's_top_atoms'_binding_energies_in_r²SCAN_eV": ["Ru bonded to 6 Al and 4 Ru, 0.0 Å deep: 278.53", "Ru bonded to 8 Al and 6 Ru, 2.1 Å deep: 278.81"], "structure": {"about": "In Å, with z along the outward normal. The atoms with lines are numbered, and the rest of the species and the slab's nearest atoms follow.", "cell_ang": [[11.907, 0.0, 0.0], [-5.954, 8.42, 0.0], [0.0, 0.0, 22.0]], "atoms": ["Si1 0.00 0.00 0.00", "Cl2 1.67 -0.75 -0.92", "Cl3 0.00 -0.61 1.92", "Ru4 1.52 -0.66 -3.53", "Cl 0.00 2.01 -0.11", "Cl -1.67 -0.75 -0.92", "Al 2.99 1.45 -3.64", "Al 2.98 -2.78 -3.63", "Al 0.00 1.44 -3.66", "Al 0.00 -2.76 -3.65", "Al 2.97 -0.66 -5.70", "Ru -1.52 -0.66 -3.53", "Al 0.00 -0.66 -5.66", "Ru 4.48 -0.66 -3.63", "Ru 1.49 -2.76 -5.71", "Ru 1.49 1.44 -5.72"]}, "run_times": ["the ground state of a slab in VASP, in PBEsol and then RPBE and then r²SCAN (69 atoms): 999 s on 16 vCPUs (AMD EPYC).", "a core hole of a slab in VASP, in PBEsol and then RPBE and then r²SCAN, 4 runs (69 atoms): 1,040 to 2,327 s each on 16 vCPUs (AMD EPYC, Intel Xeon)."]}